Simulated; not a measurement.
{"formula": "La2O3", "space_group": "Ia-3", "property": "barrier to an ion's migration", "of": {"ion": "O", "charge": -2, "mechanism": "vacancy", "path": "the easiest"}, "method": {"name": "r²SCAN in a supercell, on paths from nudged elastic bands in the learned potential PET-MAD", "program": "The DFT code, with UPET 0.3.1 and ASE 3.30 for the paths", "known_error": "For doubly charged ions in crystals without moments we have compared only four barriers with measurements, which plain r²SCAN missed by 0.1 to 0.3 eV, three of them too low."}, "notes": ["The barrier is the least energy, above the lowest form of one isolated vacancy, at which the hops that were found join into an endless path. The energy to make the vacancy, its binding to other defects, and zero-point motion are left out.", "The supercell has 80 atoms and repeats every 11.4 Å, with the crystal's lattice held. The vacancy is made by removing O²⁻, against a uniform background charge, so no polaron goes with it.", "The potential's own values come from structures that the learned potential PET-MAD relaxed and DFT didn't. The potential was trained on r²SCAN, and has no notion of charge.", "Fixed settings of the search for hops, unless a run says otherwise: BFGS relaxes the defect's forms to 0.015 eV/Å or for 150 steps, whichever comes first. A band starts with 5 to 9 images between its ends, and has springs of 1 eV/Å² and the improved tangent. FIRE moves it to 0.3 eV/Å or for 25 steps, and then, with its top image climbing and looser limits for the others, to 0.04 eV/Å or for 80 steps. A band that passes a resting place is split there. A top image that hasn't settled is then moved on its own, by BFGS. A hop is given up if its ends relax to other places, if over 0.12 eV/Å is left on its top image, or if an atom jumps over 2.2 Å between images. In a larger cell BFGS relaxes each form and saddle to 0.01 eV/Å or for 110 steps, with a saddle kept from moving along its band. Any band still running 120 minutes into the search is stopped, and so is any relaxation at 180 minutes.", "Fixed settings of DFT's correction of a hop: it takes up to 10 quasi-Newton steps, which start from the potential's force constants and move no atom over 0.2 Å. They end once the next is predicted to change the energy by under 0.02 eV, or 0.06 after the last that is allowed, and that change is added. A saddle whose first forces reach 0.15 eV/Å (rms) is also tested by a step off it, if any step is left.", "The remaining notes are on the crystal's structure and ground state.", "The gap in r²SCAN is typically 20 to 30% too narrow, by our tests."], "caution": "Some of these results are doubtful; see the notes after them.", "values": {"barrier_eV": 0.76, "path_crosses_the_crystal": "in all three directions", "hops_calculated_in_DFT": [{"between": "two O sites", "length_Å": 3.43, "direction": "along ⟨110⟩", "saddle_above_the_lowest_form_eV": 0.48}, {"between": "two O sites", "length_Å": 3.1, "saddle_above_the_lowest_form_eV": 0.76}, {"between": "two O sites", "length_Å": 3.09, "saddle_above_the_lowest_form_eV": 0.85}], "neighbours_of_the_moving_ion": {"at_the_limiting_saddle": "2 La at 2.21 to 2.26 Å and 3 O at 3.02 to 3.44 Å", "nearest_other_atom_there": "La at 3.24 Å", "nearest_La_there_had_they_not_moved": "1.91 to 2.07 Å", "nearest_La_when_it_is_on_its_lattice_site": "4 at 2.42 to 2.50 Å"}, "by_the_learned_potential_alone": {"barrier_without_size_correction_eV": 0.88, "energies_along_the_limiting_hop_without_size_correction_eV": [0.0, 0.27, 0.67, 0.88, 0.7, 0.31, 0.03], "limiting_hop_bows_by_Å": 0.5}}, "structure": {"cell": {"a": 11.379}, "sites": [["La", "8a", 0, 0, 0], ["La", "24d", 0.2789, 0, 0.25], ["O", "48e", 0.102, 0.1393, 0.6285]], "relaxed_in": "r²SCAN", "starting_structure": "a calculated one from the Materials Project"}, "ground_state": {"method": "r²SCAN", "program": "dft", "energy_above_hull_meV_per_atom": 0, "magnetic_order": "none"}, "notes_on_the_results": {"notes": ["The barrier isn't corrected for the strain between the defect and its periodic copies, which is often worth 0.1 eV. The potential's correction, from a cell of 320 atoms (19.7 Å), wasn't applied, since its energies, on structures that it relaxed and DFT didn't, shift there against each other by up to 0.12 eV, which for an anion's vacancy may come from a change of its charge in the potential, and not from strain. By a sum over point charges, the charge's interaction with its copies makes the barrier too high by about 0.4 eV divided by the static permittivity, which wasn't calculated.", "On the potential's vacancy and saddle, r²SCAN found forces of 0.22 eV/Å (rms). Relaxing them in r²SCAN moved atoms by up to 0.13 Å. That took 2 steps for the vacancy and 1 step for the saddle.", "In the supercell the potential has 0.88 eV for the saddle that limits its own easiest path, and on the same structures, with no atom moved, a second potential, PET-OMat, has 0.93 eV.", "The search follows a limited number of forms and hops, and can miss a lower path. Of 8 candidate hops, 6 were followed to a saddle."]}, "run_times": {"this_property": ["The learned potential PET-MAD, relaxations and nudged elastic bands for a vacancy's hops (79 atoms, at least 6 paths, minima and saddles relaxed again with 319 atoms): 6.0 min on 16 vCPUs (AMD EPYC).", "The learned potential PET-MAD, finite-difference Hessian to precondition DFT's steps, 4 runs (79 atoms): 78 to 96 s each on 4 vCPUs (AMD EPYC), summing to 5.9 min.", "r²SCAN single point, 9 runs (79 atoms, 1 k-point, charged cell): 32 to 42 s each on 4 vCPUs (AMD EPYC), summing to 5.4 min.", "Together these used 2.4 vCPU-hours."]}}